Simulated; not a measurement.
{"material": "amorphous Hf₄₀Zr₃₅Ta₂₅ oxide", "family": "amorphous high-κ oxides", "design": {"base": "Ta", "second": "Hf", "second_percent": 40, "third": "Zr", "third_percent": 35, "fourth": null, "fourth_percent": 0, "nitrogen": 0}, "nominal_atomic_percent": {"Hf": 12.8, "O": 68.0, "Ta": 8.0, "Zr": 11.2}, "method": "One cell of this glass, which learned potentials quenched from the melt and DFT then relaxed. One cell's values scatter about the glass's. Springs kept the hot anions from pairing. So fast a quench leaves more disorder than a real glass has, and the composition may really crystallise or unmix. VASP then calculated the cells in r²SCAN+rVV10 at one k-point, without spin. A cell counts as relaxed if no force is over 0.15 eV/Å. A learned potential proposes how the ions follow a strain or a field, and directions in which it slides are pinned. That can leave one cell's modulus a fifth too high. The moduli are Voigt's averages, an upper bound. Neighbours are counted within 1.32 times the cation's usual distance to its three nearest anions, and their means are over the cations. The mean bond length averages each kind of bond's median. The formation energy is from the elements' crystals and molecules, whose runs had their own cutoff and k-meshes, with no correction. The electrons' responses are plain r²SCAN's. The spectrum is of independent electrons on a finer mesh, with the empty bands raised by HSE06's shift. Tauc's line is fitted where α is 30,000 to 200,000 per cm, and no gap is given where it ends well below the cells' lowest transitions. The index is at 633 nm, from ε∞ in a finite field, with that spectrum's dispersion.", "check_against_measurements": {"summary": "Against measurements on dense films and bulk glasses of oxides and oxynitrides, this method's mean error, and its root-mean-square error in a change, were: density 1% low and 5% (45 cases); Young's modulus 18% low and 21% (29 cases); index 1% high and 3% (34 cases); dielectric constant κ 3% low and 37% (76 cases); Tauc gap 13% low and 23% (31 cases, and 1 with no value). Over amorphous materials of all sorts, they were 1% high and 2% for 50 bond lengths, and 1% high and 13% for 53 coordination numbers. No formation energy or thermal conductivity was compared.", "properties": {"density": {"bar": "met", "least_change_taken_as_resolved": "12%"}, "Young's modulus": {"bar": "missed, with an error in a change of 21% (23% among films), against a bar of 11% and 64% for predicting no change", "least_change_taken_as_resolved": "26%"}, "refractive index": {"bar": "missed, with an error in a change of 4.1% among films, against a bar of 3.5% and 19% for predicting no change", "least_change_taken_as_resolved": "7%"}, "dielectric constant κ": {"bar": "missed, with an error in a change of 37% (45% among films), against a bar of 15% and 90% for predicting no change", "least_change_taken_as_resolved": "57%"}, "Tauc gap": {"bar": "missed, with an error in a change of 23%, against a bar of 9% and 39% for predicting no change", "least_change_taken_as_resolved": "26%"}, "mean bond length": {"bar": "missed, with an error in a change of 2.7% among films, against a bar of 2% and 22% for predicting no change", "least_change_taken_as_resolved": "4%"}, "mean coordination number": {"bar": "missed, with an error in a change of 13% (15% among films), against a bar of 10% and 69% for predicting no change", "least_change_taken_as_resolved": "17%"}}}, "known_limit": "In the comparison with measurements, five of nine films with much La or Zr had a calculated κ of 1.6 to 1.8 times the measured one, though two of LaLuO₃ had a third too little. So a rise in κ that comes from adding either may not be real.", "atoms_in_the_cell": {"Hf": 13, "O": 70, "Ta": 8, "Zr": 12}, "density_g_per_cm3": 7.526, "youngs_modulus_gpa": 120.27, "mean_coordination": 6.273, "mean_bond_length_angstrom": 2.084, "formation_energy_ev_per_atom": -3.517, "bulk_modulus_gpa": 109.033, "shear_modulus_gpa": 45.69, "failures": [], "structure_from_the_learned_potential": {"cubic_cell_side_angstrom": 11.006, "positions_angstrom": {"Hf": [[10.636, 4.025, 4.557], [9.448, 9.6, 10.098], [7.318, 5.169, 4.605], [8.19, 2.672, 7.461], [1.71, 6.254, 2.219], [4.304, 9.746, 6.06], [8.019, 6.227, 9.771], [10.149, 5.042, 7.637], [4.827, 6.455, 7.977], [4.267, 6.255, 0.154], [4.17, 3.944, 2.506], [1.461, 7.042, 6.259], [5.282, 0.902, 8.339]], "O": [[10.939, 3.032, 2.444], [9.539, 6.877, 6.565], [4.311, 2.297, 9.564], [1.0, 2.657, 4.986], [0.485, 0.343, 6.632], [5.194, 8.264, 6.99], [5.375, 2.281, 2.494], [5.296, 4.438, 8.41], [2.193, 4.319, 2.03], [3.981, 8.674, 4.212], [6.226, 5.472, 10.537], [9.956, 6.291, 9.304], [10.158, 9.957, 1.305], [2.402, 8.93, 6.159], [0.028, 5.486, 3.217], [3.19, 5.603, 9.364], [7.348, 0.67, 3.36], [2.791, 9.787, 10.693], [0.865, 4.692, 8.766], [5.759, 5.372, 5.995], [3.29, 3.328, 7.005], [2.683, 0.027, 4.454], [4.357, 4.125, 0.39], [9.654, 3.346, 0.002], [1.091, 7.414, 8.097], [1.512, 8.754, 2.141], [8.629, 6.819, 3.871], [6.896, 6.865, 8.183], [1.203, 0.544, 1.332], [8.792, 4.067, 3.325], [8.288, 4.469, 8.538], [6.405, 4.828, 2.68], [3.71, 0.314, 7.25], [6.191, 6.971, 3.988], [0.09, 10.96, 9.757], [8.501, 1.276, 6.077], [10.305, 2.913, 7.458], [3.909, 6.085, 2.339], [1.706, 2.926, 10.77], [4.669, 10.538, 1.636], [7.028, 3.013, 0.584], [6.893, 2.146, 9.342], [6.317, 10.642, 7.08], [8.194, 10.954, 0.011], [9.09, 9.902, 4.006], [2.162, 6.923, 4.145], [2.429, 7.009, 0.391], [7.826, 8.888, 6.013], [1.66, 1.935, 8.213], [4.122, 2.03, 5.024], [6.068, 2.327, 7.027], [0.467, 5.242, 5.989], [7.907, 8.251, 10.068], [3.011, 2.096, 2.535], [6.585, 3.255, 4.71], [8.889, 4.311, 5.89], [3.99, 4.51, 4.423], [4.635, 7.664, 9.647], [3.385, 6.376, 6.481], [8.86, 9.813, 8.251], [5.743, 10.288, 9.518], [8.823, 1.535, 1.697], [5.49, 10.706, 4.712], [5.431, 7.735, 1.039], [9.119, 1.487, 8.964], [7.541, 9.03, 1.978], [0.165, 8.47, 10.528], [0.179, 8.348, 4.981], [0.289, 5.804, 0.707], [8.403, 6.089, 0.937]], "Ta": [[8.609, 10.529, 2.214], [9.303, 8.011, 5.155], [5.722, 3.616, 10.078], [1.144, 9.793, 0.575], [10.988, 1.135, 8.191], [4.917, 3.488, 5.961], [1.451, 2.436, 1.532], [8.442, 1.916, 10.778]], "Zr": [[4.73, 9.413, 0.001], [2.245, 1.601, 6.039], [2.581, 3.61, 9.057], [9.867, 4.735, 1.525], [1.974, 9.15, 4.144], [1.042, 6.534, 9.844], [4.422, 0.637, 3.253], [6.995, 7.073, 2.12], [7.051, 8.938, 8.119], [7.312, 2.689, 2.748], [4.272, 6.606, 4.528], [7.5, 10.839, 5.275]]}}, "structure_relaxed_by_dft": {"cubic_cell_side_angstrom": 10.97, "positions_angstrom": {"Hf": [[10.778, 3.895, 4.69], [9.346, 9.517, 9.737], [7.295, 5.316, 4.576], [7.761, 3.152, 7.154], [1.777, 6.132, 2.267], [4.386, 9.663, 6.014], [7.975, 6.178, 9.878], [10.02, 5.252, 7.562], [4.861, 6.174, 7.846], [4.358, 6.083, 0.192], [4.316, 3.739, 2.538], [1.418, 7.079, 6.297], [5.206, 0.833, 8.277]], "O": [[10.846, 3.019, 2.444], [10.094, 7.191, 6.649], [4.195, 2.225, 9.442], [1.346, 2.733, 4.718], [0.411, 0.497, 6.088], [5.086, 8.087, 6.982], [5.623, 2.069, 2.767], [5.763, 4.146, 7.909], [2.237, 4.18, 2.118], [4.087, 8.626, 4.204], [6.201, 5.307, 10.389], [9.846, 6.556, 9.227], [10.067, 9.922, 1.397], [2.444, 8.877, 6.113], [0.157, 5.431, 3.377], [3.776, 4.983, 9.281], [7.972, 1.071, 3.847], [2.551, 9.746, 10.637], [0.791, 4.793, 8.867], [5.625, 5.542, 5.872], [3.324, 3.218, 7.061], [2.797, 10.938, 4.458], [4.401, 4.013, 0.523], [8.904, 3.66, 0.622], [1.497, 7.369, 8.23], [1.578, 8.489, 2.132], [8.728, 6.884, 3.785], [6.894, 6.71, 8.222], [1.172, 0.46, 1.55], [8.823, 4.066, 3.626], [8.413, 4.471, 8.675], [6.392, 4.502, 2.758], [3.64, 0.246, 7.195], [6.186, 6.931, 3.773], [10.654, 10.755, 8.769], [8.557, 1.123, 6.866], [9.897, 3.194, 6.63], [3.934, 5.961, 2.343], [1.584, 2.757, 10.778], [4.487, 10.308, 1.65], [6.621, 2.673, 0.387], [6.941, 2.192, 9.044], [6.154, 10.367, 7.12], [8.342, 0.131, 10.337], [9.283, 9.967, 4.288], [2.215, 6.868, 4.174], [2.478, 6.741, 0.276], [7.7, 8.737, 5.702], [1.24, 2.095, 7.853], [4.129, 1.994, 4.972], [5.979, 1.903, 6.774], [0.54, 5.184, 6.068], [7.726, 8.234, 10.207], [3.185, 1.956, 2.368], [6.826, 3.413, 5.237], [8.462, 5.165, 6.189], [4.043, 4.411, 4.418], [4.658, 7.509, 9.577], [3.301, 6.231, 6.478], [8.491, 9.369, 8.002], [5.546, 10.232, 9.583], [8.647, 1.342, 1.487], [5.705, 10.663, 4.671], [5.41, 7.686, 1.035], [9.704, 2.223, 9.221], [7.384, 9.554, 2.208], [0.097, 8.576, 10.503], [0.27, 8.379, 4.775], [0.214, 5.875, 0.857], [8.287, 6.339, 1.072]], "Ta": [[8.789, 10.689, 2.553], [9.363, 8.058, 5.13], [5.563, 3.515, 9.937], [1.055, 9.691, 0.802], [10.475, 1.2, 7.573], [4.888, 3.438, 5.959], [1.457, 2.43, 1.629], [8.381, 2.013, 10.505]], "Zr": [[4.462, 9.268, 10.934], [2.267, 1.53, 5.98], [2.277, 3.437, 8.971], [9.721, 4.999, 1.859], [2.054, 9.086, 4.123], [0.856, 6.652, 9.897], [4.45, 0.507, 3.247], [7.059, 7.569, 2.114], [6.656, 8.719, 8.347], [7.481, 2.737, 2.584], [4.262, 6.53, 4.516], [7.544, 10.825, 5.577]]}}, "run_times": ["melt and quench on the learned potential PET-MAD-S 1.6 (with VASP's single points, to correct its pressure), 6 runs (97 to 103 atoms): 5,312 to 8,362 s each on 4 vCPUs (AMD EPYC).", "r²SCAN+rVV10 relaxation in VASP, 6 runs (97 to 103 atoms): 232 to 1,437 s each on 16 vCPUs (AMD EPYC, Intel Xeon).", "r²SCAN response to a field in VASP, 4 runs (97 to 100 atoms): 1,029 to 2,185 s each on 16 vCPUs (AMD EPYC, Intel Xeon).", "r²SCAN+rVV10 force constants in VASP, 4 runs (97 to 100 atoms): 465 to 872 s each on 16 vCPUs (AMD EPYC, Intel Xeon).", "r²SCAN+rVV10 elastic constants in VASP, 6 runs (97 to 103 atoms): 553 to 1,453 s each on 16 vCPUs (AMD EPYC, Intel Xeon).", "HSE06 levels in VASP, 4 runs (97 to 100 atoms): 178 to 417 s each on 16 vCPUs (AMD EPYC).", "r²SCAN optical spectrum in VASP, 4 runs (97 to 100 atoms): 397 to 1,234 s each on 16 vCPUs (AMD EPYC)."]}